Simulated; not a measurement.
{"formula": "Zr5Si3", "space_group": "P6_3/mcm", "property": "relaxed structure and ground state", "method": {"name": "RPBE", "program": "dft", "in_general": "The crystal is relaxed with density functional theory in a plane-wave PAW code, using RPBE, a GGA functional, with spin. DFT starts from a learned potential's guess (PET-MAD or PET-OMat) where that lies near the starting structure, and from the starting structure too where the guess goes far. A few collinear magnetic orders are tried wherever a moment survives, and the relaxation keeps the starting symmetry unless such an order lowers it. All this is at 0 K, for perfectly ordered crystals, without zero-point energy, spin–orbit coupling, a Hubbard U or long-range dispersion forces."}, "structure": {"cell": {"a": 8.044, "c": 5.615}, "sites": [["Zr", "4d", "1/3", "2/3", 0], ["Zr", "6g", 0.2541, 0, 0.25], ["Si", "6g", 0.6108, 0, 0.25]], "relaxed_in": "RPBE", "starting_structure": "a measured one from the Crystallography Open Database", "before_relaxation": {"space_group": "P6_3/mcm", "cell": {"a": 7.886, "c": 5.558}, "sites": [["Zr", "4d", "1/3", "2/3", 0], ["Zr", "6g", 0.25, 0, 0.25], ["Si", "6g", 0.61, 0, 0.25]]}}, "values": {"volume_Å3_per_atom": 19.66, "density_g_per_cm3": 5.7, "formation_energy_eV_per_atom": -0.812, "band_gap_eV": 0.0, "magnetic_order": "none"}, "measured": ["Measured at an unlisted temperature: a = 7.886 Å and c = 5.558 Å (Monatshefte für Chemie 84, 677, 1953; COD 1540890). The relaxed volume is 5.1% larger. In the measured cell, the relaxed fractional coordinates put every atom within 0.04 Å of its measured place."], "notes_on_the_results": {"notes": ["Relaxed Zr₅Si₃: space group P6_3/mcm, 16 atoms in the primitive cell, 19.66 Å³ per atom, 5.70 g/cm³", "Neighbours: Zr1 has 8 Zr (2 at 2.81 and 6 at 3.36 Å) and 6 Si at 2.86 Å. Zr2 has 5 Si (2 at 2.75, 1 at 2.87 and 2 at 3.01 Å) and 10 Zr (4 at 3.36, 4 at 3.47 and 2 at 3.54 Å). Si has 9 Zr at 2.75 to 3.01 Å. The shortest Si–Si distance is 3.33 Å.", "Formation energy: −0.812 eV per atom, from hcp Zr (space group P6_3/mmc) and Si (space group Fd-3m).", "Magnetism: no moments. No lower state came from starting with parallel or opposed spins.", "Band gap (RPBE): none, so it is a metal. The density of states at the Fermi level, averaged over about 0.1 eV, is 0.42 per eV per atom."]}, "run_times": {"this_calculation": ["RPBE single point, 11 runs (16 atoms): from 5 s (200 k-points, light settings) to 38 s (175 k-points, spin-polarised, light settings) on 4 vCPUs, summing to 3.5 min.", "RPBE single point, 2 runs (32 atoms, spin-polarised, light settings): 54 s (100 k-points) and 57 s (126 k-points) on 16 vCPUs (AMD EPYC).", "RPBE relaxation (16 atoms, 175 k-points, 5 steps): 18 s on 16 vCPUs (Intel Xeon).", "RPBE single point with band energies (16 atoms, 175 k-points, bands at 78 k-points): 6 s on 16 vCPUs (AMD EPYC).", "Together these used 50 vCPU-minutes."]}}